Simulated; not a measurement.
{"material": "Pt(001) on C(110) (diamond structure)", "family": "metal films on covalent crystals", "design": {"metal": "Pt(001)", "substrate": "diamond(110)"}, "interface": "Pt(001) on C(110) (diamond structure)", "metal_structure": "fcc", "model": "A clean film on a clean face, at 0 K. It is strained to a common cell with at least six of its atoms to a layer, and never to a smaller one or a multiple of that, even where the two lattices match, so it usually meets the face at many different sites. The work of adhesion is the work to part them, or twice the metal's surface energy if that is less. The contact angle follows from it by the Young–Dupré equation.", "method": "r²SCAN+rVV10 with PAW at 450 eV, in the DFT code. The learned potential PET-MAD searched for the face's reconstruction and the film's placing, and DFT relaxed the lowest that it found, with the ceramic's lower half held and the film's outer layers rigid. There is no dipole correction. Each material's crystal and surface energy, and an insulator's band edges, were calculated once beforehand, and aren't among this design's timed runs.", "check_against_measurements": {"summary": "This method failed its check. The work of adhesion was compared with published wetting, mostly read at second hand. Nearly all is of liquid drops, whose works were divided by 0.78, the median ratio of the liquids' measured tensions to the calculated surface energies. On 27 pairs, changes were 0.65 J/m² off, where 0.45 was allowed and predicting none gives 0.61, and the values were 0.7 J/m² too high on average, perhaps because the measured faces were oxidised. Changes of metal on one crystal were 0.44 off, against 0.70, and changes of crystal 0.92, against 0.36. The angle was not scored, and the height and the barrier are unchecked. Only six of the listed crystals were compared, and no film of Sb, Bi or a compound.", "properties": {}}, "work_of_adhesion_J_per_m2": 4.55, "work_to_part_J_per_m2": 4.55, "work_to_part_before_sides_relax_J_per_m2": 5.94, "work_to_part_by_PET_MAD_J_per_m2": 3.61, "given_back_as_sides_relax_J_per_m2": {"film": 0.41, "ceramic": 0.97}, "contact_angle_degrees": 35, "metal_surface_energy_J_per_m2": 2.5, "ceramic_surface_energy_mean_of_both_faces_J_per_m2": 5.98, "first_layer_above_highest_ceramic_atom_angstrom": 1.77, "first_layer_to_nearest_ceramic_atom": {"Pt–C": {"least_angstrom": 2.02, "mean_angstrom": 2.07, "film_atoms": 9, "film_atoms_near_the_least": 9, "near_means_within_angstrom": 0.35}}, "in_the_top_angstrom_of_a_cell_of_the_bare_face": "4 C", "area_angstrom2": 71.6, "film_principal_strains": [0.0466, -0.0133], "angle_as_laid_between_film_shortest_in_plane_bond_and_face_shortest_repeat_degrees": 11.4, "k_mesh": [4, 2, 1], "electron_barrier_with_HSE06_edges_eV": 3.96, "ceramic_HSE06_gap_on_its_mesh_eV": 5.34, "barrier_range_over_the_middle_atoms_eV": 0.37, "barrier_definition": "The bulk's HSE06 conduction edge, lined up on the electrostatic potential at the slab's middle atoms, less the slab's r²SCAN+rVV10 Fermi level. The range is the span of those atoms' line-ups. That span is between single sites of a thin, relaxed slab, and isn't the mean's error. In 173 test designs the innermost atoms alone moved the mean by at most about 0.25 eV.", "bulk_HSE06_and_r2SCAN_edges_seconds_on_16_CPUs": 7, "structure_relaxed_by_PET_MAD": {"cell_angstrom": [[5.032, 3.558, 0.0], [-5.032, 10.674, 0.0], [0.0, 0.0, 26.148]], "elements": ["C", "C", "C", "C", "C", "C", "C", "C", "C", "C", "C", "C", "C", "C", "C", "C", "C", "C", "C", "C", "C", "C", "C", "C", "C", "C", "C", "C", "C", "C", "C", "C", "C", "C", "C", "C", "C", "C", "C", "C", "C", "C", "C", "C", "C", "C", "C", "C", "C", "C", "C", "C", "C", "C", "C", "C", "C", "C", "C", "C", "C", "C", "C", "C", "C", "C", "C", "C", "C", "C", "C", "C", "C", "C", "C", "C", "C", "C", "C", "C", "C", "C", "C", "C", "C", "C", "C", "C", "C", "C", "C", "C", "C", "C", "C", "C", "C", "C", "C", "C", "C", "C", "C", "C", "C", "C", "C", "C", "C", "C", "C", "C", "Pt", "Pt", "Pt", "Pt", "Pt", "Pt", "Pt", "Pt", "Pt", "Pt", "Pt", "Pt", "Pt", "Pt", "Pt", "Pt", "Pt", "Pt", "Pt", "Pt", "Pt", "Pt", "Pt", "Pt", "Pt", "Pt", "Pt", "Pt", "Pt", "Pt", "Pt", "Pt", "Pt", "Pt", "Pt", "Pt"], "positions_angstrom": [[3.774, 2.775, 5.503], [-1.258, 2.775, 5.503], [-1.258, 6.333, 5.503], [-1.258, 9.891, 5.503], [1.258, 2.775, 5.503], [1.258, 6.333, 5.503], [1.258, 9.891, 5.503], [-3.774, 9.891, 5.503], [-2.516, 10.569, 5.5], [2.516, 3.453, 5.5], [2.516, 7.011, 5.5], [-2.516, 7.011, 5.5], [0.0, 14.127, 5.5], [0.0, 3.453, 5.5], [0.0, 7.011, 5.5], [0.0, 10.569, 5.5], [0.0, 0.923, 6.558], [0.0, 4.481, 6.558], [0.0, 8.039, 6.558], [0.0, 11.598, 6.558], [-2.516, 11.598, 6.558], [2.516, 4.481, 6.558], [2.516, 8.039, 6.558], [-2.516, 8.039, 6.558], [-1.258, 12.419, 6.558], [3.774, 5.303, 6.558], [-1.258, 5.303, 6.558], [-1.258, 8.861, 6.558], [1.258, 1.745, 6.558], [1.258, 5.303, 6.558], [1.258, 8.861, 6.558], [-3.774, 8.861, 6.558], [3.774, 2.672, 7.852], [-1.258, 2.672, 7.852], [-1.258, 6.23, 7.852], [-1.258, 9.788, 7.852], [1.258, 2.672, 7.852], [1.258, 6.23, 7.852], [1.258, 9.788, 7.852], [-3.774, 9.788, 7.852], [-2.516, 10.671, 7.852], [2.516, 3.555, 7.852], [2.516, 7.113, 7.852], [-2.516, 7.113, 7.852], [0.0, 14.229, 7.852], [0.0, 3.555, 7.852], [0.0, 7.113, 7.852], [0.0, 10.671, 7.852], [0.0, 0.89, 9.108], [0.0, 4.448, 9.108], [-0.0, 8.006, 9.108], [-0.0, 11.564, 9.108], [-2.516, 11.564, 9.108], [2.516, 4.448, 9.108], [2.516, 8.006, 9.108], [-2.516, 8.006, 9.108], [1.258, 1.779, 9.108], [1.258, 5.337, 9.108], [1.258, 8.895, 9.108], [-3.774, 8.895, 9.108], [-1.258, 12.453, 9.108], [3.774, 5.337, 9.108], [-1.258, 5.337, 9.108], [-1.258, 8.895, 9.108], [3.784, 2.684, 10.369], [-1.262, 2.663, 10.364], [-1.266, 6.215, 10.373], [-1.254, 9.796, 10.376], [1.262, 2.682, 10.352], [1.247, 6.213, 10.372], [1.258, 9.779, 10.38], [-3.769, 9.799, 10.364], [-2.507, 10.687, 10.362], [2.521, 3.561, 10.36], [2.506, 7.096, 10.378], [-2.518, 7.114, 10.37], [0.009, 14.242, 10.358], [-0.007, 3.546, 10.36], [-0.01, 7.107, 10.38], [0.004, 10.677, 10.377], [0.022, 0.93, 11.614], [-0.008, 4.395, 11.637], [-0.012, 8.012, 11.664], [0.007, 11.626, 11.654], [-2.512, 11.628, 11.61], [2.524, 4.446, 11.628], [2.496, 7.955, 11.672], [-2.518, 8.061, 11.63], [1.275, 1.816, 11.599], [1.24, 5.282, 11.628], [1.253, 8.834, 11.669], [-3.768, 8.908, 11.63], [-1.239, 12.484, 11.644], [3.78, 5.326, 11.624], [-1.27, 5.248, 11.662], [-1.268, 8.896, 11.659], [3.824, 2.761, 12.894], [-1.277, 2.625, 12.898], [-1.295, 6.285, 12.721], [-1.266, 9.912, 12.827], [1.296, 2.687, 12.892], [1.182, 6.161, 12.855], [1.262, 9.867, 12.775], [-3.748, 9.853, 12.83], [-2.55, 10.712, 12.799], [2.572, 3.561, 12.877], [2.481, 6.978, 12.908], [-2.527, 7.045, 12.728], [0.067, 14.251, 12.819], [0.017, 3.488, 12.916], [-0.037, 7.022, 12.844], [-0.004, 10.619, 12.782], [1.306, 15.474, 14.375], [0.435, 19.011, 14.523], [-0.067, 21.649, 14.874], [-0.678, 24.213, 14.804], [-1.15, 26.874, 14.817], [3.27, 19.072, 14.531], [2.683, 21.869, 14.858], [-2.798, 20.912, 14.725], [-3.49, 23.49, 14.818], [-0.08, 14.368, 16.694], [-0.507, 17.055, 16.508], [-1.127, 19.793, 16.787], [-1.768, 22.606, 16.755], [-2.364, 25.393, 16.767], [2.171, 17.461, 16.593], [1.668, 20.153, 16.736], [1.105, 23.022, 16.811], [0.441, 25.729, 16.804], [1.075, 15.868, 18.685], [0.516, 18.635, 18.685], [-0.043, 21.402, 18.685], [-0.602, 24.17, 18.685], [-1.161, 26.937, 18.685], [3.312, 19.03, 18.685], [2.753, 21.798, 18.685], [-2.838, 21.007, 18.685], [-3.397, 23.774, 18.685], [-0.043, 14.286, 20.648], [-0.602, 17.054, 20.648], [-1.161, 19.821, 20.648], [-1.72, 22.588, 20.648], [-2.279, 25.356, 20.648], [2.194, 17.449, 20.648], [1.634, 20.216, 20.648], [1.075, 22.984, 20.648], [0.516, 25.751, 20.648]]}, "structure_relaxed_by_DFT": {"cell_angstrom": [[5.032, 3.558, 0.0], [-5.032, 10.674, 0.0], [0.0, 0.0, 26.148]], "elements": ["C", "C", "C", "C", "C", "C", "C", "C", "C", "C", "C", "C", "C", "C", "C", "C", "C", "C", "C", "C", "C", "C", "C", "C", "C", "C", "C", "C", "C", "C", "C", "C", "C", "C", "C", "C", "C", "C", "C", "C", "C", "C", "C", "C", "C", "C", "C", "C", "C", "C", "C", "C", "C", "C", "C", "C", "C", "C", "C", "C", "C", "C", "C", "C", "C", "C", "C", "C", "C", "C", "C", "C", "C", "C", "C", "C", "C", "C", "C", "C", "C", "C", "C", "C", "C", "C", "C", "C", "C", "C", "C", "C", "C", "C", "C", "C", "C", "C", "C", "C", "C", "C", "C", "C", "C", "C", "C", "C", "C", "C", "C", "C", "Pt", "Pt", "Pt", "Pt", "Pt", "Pt", "Pt", "Pt", "Pt", "Pt", "Pt", "Pt", "Pt", "Pt", "Pt", "Pt", "Pt", "Pt", "Pt", "Pt", "Pt", "Pt", "Pt", "Pt", "Pt", "Pt", "Pt", "Pt", "Pt", "Pt", "Pt", "Pt", "Pt", "Pt", "Pt", "Pt"], "positions_angstrom": [[3.774, 2.775, 5.503], [-1.258, 2.775, 5.503], [-1.258, 6.333, 5.503], [-1.258, 9.891, 5.503], [1.258, 2.775, 5.503], [1.258, 6.333, 5.503], [1.258, 9.891, 5.503], [-3.774, 9.891, 5.503], [-2.516, 10.569, 5.5], [2.516, 3.453, 5.5], [2.516, 7.011, 5.5], [-2.516, 7.011, 5.5], [0.0, 14.127, 5.5], [0.0, 3.453, 5.5], [0.0, 7.011, 5.5], [0.0, 10.569, 5.5], [0.0, 0.923, 6.558], [0.0, 4.481, 6.558], [0.0, 8.039, 6.558], [0.0, 11.598, 6.558], [-2.516, 11.598, 6.558], [2.516, 4.481, 6.558], [2.516, 8.039, 6.558], [-2.516, 8.039, 6.558], [-1.258, 12.419, 6.558], [3.774, 5.303, 6.558], [-1.258, 5.303, 6.558], [-1.258, 8.861, 6.558], [1.258, 1.745, 6.558], [1.258, 5.303, 6.558], [1.258, 8.861, 6.558], [-3.774, 8.861, 6.558], [3.774, 2.672, 7.852], [-1.258, 2.672, 7.852], [-1.258, 6.23, 7.852], [-1.258, 9.788, 7.852], [1.258, 2.672, 7.852], [1.258, 6.23, 7.852], [1.258, 9.788, 7.852], [-3.774, 9.788, 7.852], [-2.516, 10.671, 7.852], [2.516, 3.555, 7.852], [2.516, 7.113, 7.852], [-2.516, 7.113, 7.852], [0.0, 14.229, 7.852], [0.0, 3.555, 7.852], [0.0, 7.113, 7.852], [0.0, 10.671, 7.852], [0.0, 0.89, 9.108], [0.0, 4.448, 9.108], [0.0, 8.006, 9.108], [0.0, 11.564, 9.108], [-2.516, 11.564, 9.108], [2.516, 4.448, 9.108], [2.516, 8.006, 9.108], [-2.516, 8.006, 9.108], [1.258, 1.779, 9.108], [1.258, 5.337, 9.108], [1.258, 8.895, 9.108], [-3.774, 8.895, 9.108], [-1.258, 12.453, 9.108], [3.774, 5.337, 9.108], [-1.258, 5.337, 9.108], [-1.258, 8.895, 9.108], [3.784, 2.683, 10.363], [-1.262, 2.664, 10.362], [-1.269, 6.213, 10.382], [-1.251, 9.797, 10.376], [1.26, 2.681, 10.349], [1.246, 6.212, 10.373], [1.257, 9.778, 10.381], [-3.77, 9.804, 10.361], [-2.506, 10.687, 10.36], [2.521, 3.558, 10.356], [2.504, 7.096, 10.38], [-2.518, 7.115, 10.369], [0.009, 14.242, 10.356], [-0.009, 3.548, 10.358], [-0.011, 7.104, 10.387], [0.005, 10.677, 10.377], [0.023, 0.927, 11.604], [-0.01, 4.396, 11.635], [-0.016, 8.006, 11.675], [0.009, 11.624, 11.644], [-2.51, 11.623, 11.597], [2.526, 4.441, 11.613], [2.491, 7.952, 11.68], [-2.524, 8.08, 11.621], [1.278, 1.81, 11.591], [1.241, 5.276, 11.615], [1.249, 8.837, 11.672], [-3.772, 8.922, 11.626], [-1.237, 12.479, 11.63], [3.783, 5.323, 11.608], [-1.282, 5.254, 11.669], [-1.268, 8.905, 11.66], [3.829, 2.743, 12.863], [-1.267, 2.615, 12.882], [-1.327, 6.283, 12.761], [-1.269, 9.911, 12.82], [1.306, 2.673, 12.875], [1.185, 6.132, 12.849], [1.261, 9.865, 12.763], [-3.748, 9.859, 12.828], [-2.552, 10.736, 12.794], [2.58, 3.56, 12.857], [2.484, 6.966, 12.894], [-2.542, 7.073, 12.68], [0.052, 14.266, 12.814], [0.031, 3.495, 12.896], [-0.036, 7.015, 12.843], [-0.002, 10.635, 12.776], [1.381, 15.479, 14.387], [0.625, 18.947, 14.504], [0.036, 21.569, 14.872], [-0.62, 24.116, 14.761], [-1.034, 26.784, 14.739], [3.461, 18.998, 14.464], [2.775, 21.726, 14.854], [-2.58, 20.726, 14.616], [-3.366, 23.391, 14.755], [0.042, 14.262, 16.658], [-0.342, 16.964, 16.457], [-1.005, 19.728, 16.734], [-1.671, 22.549, 16.721], [-2.258, 25.323, 16.711], [2.303, 17.409, 16.548], [1.787, 20.075, 16.714], [1.208, 22.994, 16.759], [0.552, 25.654, 16.735], [1.185, 15.802, 18.595], [0.626, 18.569, 18.595], [0.067, 21.337, 18.595], [-0.492, 24.104, 18.595], [-1.052, 26.872, 18.595], [3.421, 18.965, 18.595], [2.862, 21.732, 18.595], [-2.729, 20.941, 18.595], [-3.288, 23.709, 18.595], [0.067, 14.221, 20.558], [-0.492, 16.988, 20.558], [-1.052, 19.755, 20.558], [-1.611, 22.523, 20.558], [-2.17, 25.29, 20.558], [2.303, 17.383, 20.558], [1.744, 20.151, 20.558], [1.185, 22.918, 20.558], [0.626, 25.685, 20.558]]}, "run_times": ["search of a film's placings with PET-MAD (148 atoms): 93 s on 16 vCPUs (AMD EPYC).", "r²SCAN+rVV10 relaxation of a slab, 5 runs (36 to 148 atoms): 58 to 576 s each on 16 vCPUs (Intel Xeon).", "r²SCAN+rVV10 levels of a slab (148 atoms): 57 s on 16 vCPUs (Intel Xeon)."]}